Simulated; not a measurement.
{"formula": "Hf2Ir2Au", "space_group": "P4/mbm", "property": "Mössbauer parameters", "of": {"nucleus": "197Au"}, "method": {"name": "r²SCAN", "program": "dft", "known_error": "Those of linear gold(I) were 11 to 38% too small, and those of square-planar gold(III) up to 1.9 mm/s off, most of all where the measured one is near zero."}, "notes": ["Spin–orbit coupling is left out, which can move the gradients at and beside Hf, Ir and Au. In our tests it moved some heavy elements' by next to nothing, and Bi's in Bi₂Se₃ by over half."], "structure": {"cell": {"a": 7.596, "c": 3.122}, "sites": [["Hf", "4g", 0.1607, 0.6607, 0], ["Ir", "4h", 0.3633, 0.8633, 0.5], ["Au", "2b", 0, 0, 0.5]], "relaxed_in": "r²SCAN", "starting_structure": "a calculated one from the Alexandria database"}, "values": {"sites": {"Au": {"isomer_shift_mm_per_s": null, "quadrupole_splitting_mm_per_s": 2.87, "Vzz_1e21_V_per_m2": 27.1, "asymmetry": 0, "Vzz_axis": "along c (towards a neighbouring Au)"}}}, "ground_state": {"method": "r²SCAN", "program": "dft", "energy_above_hull_meV_per_atom": 75, "magnetic_order": "none"}, "notes_on_the_results": {"notes": ["The parameters are for atoms at rest. Velocities are for the γ ray of 77.3 keV. The splitting has the sign of eQVzz, for the ground level's tabulated quadrupole moment Q of +547 mb (Stone, IAEA, INDC(NDS)-0833, 2021).", "At Au the isomer shift comes out as +1.93 mm/s.", "By Löwdin's projections in the DFT code, Au's d orbitals hold 9.64 electrons, and dxy + dx²−y² − (dxz + dyz)/2 − dz² is −0.08, with z along the axis of Vzz. These counts move charge from anions to cations, so they compare only between sites with like neighbours, and to about 0.03 electron. A positive imbalance makes Vzz more positive, but uneven p orbitals, which aren't counted, often outweigh it.", "The isomer shift is against a source in Pt, from the density at the nucleus by a straight line that is fitted to the measured shifts of 12 sites. It misses those by nearly a fifth of their range, so the shift isn't given as a value."]}, "run_times": {"this_property": ["r²SCAN single point with electric field gradients (10 atoms, 2,176 k-points): 3.0 min on 4 vCPUs (Intel Xeon).", "r²SCAN single point with electric field gradients on a coarser k-mesh as a check (10 atoms, 1,000 k-points): 3.1 min on 4 vCPUs (Intel Xeon).", "r²SCAN single point (10 atoms, 500 k-points): 51 s on 4 vCPUs (Intel Xeon).", "Together these used 28 vCPU-minutes."]}}